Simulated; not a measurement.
{"formula": "LaCuPF", "space_group": "P4/nmm", "property": "plasma frequency and Fermi velocity", "method": {"name": "r²SCAN", "program": "The DFT code and BoltzTraP2 26.3.1", "known_error": "In our tests on 28 metals, its plasma frequencies missed the measured ones by 13% in the median and were mostly too high, most of all in the magnets Fe and FeSn, at 1.7 and 2.6 times the measured."}, "notes": ["BoltzTraP2 interpolated the bands from 6545 irreducible k-points. The sums over the Fermi surface are at 300 K, without spin–orbit coupling. The plasma frequency is Drude's, unscreened. All electrons are taken to have one mean free path λ, which isn't calculated. Correlations that make electrons heavier are left out.", "The remaining notes are on the crystal's structure and ground state.", "r²SCAN puts Cu's and Ag's filled d levels too high, so such a compound's gap is typically 0.6 to 1.1 eV too narrow, and can close."], "caution": "Some of these results are doubtful; see the notes after them.", "values": {"plasma_frequency_eV": 0.64, "rms_fermi_velocity_1e5_m_per_s": 2.33, "resistivity_times_mean_free_path_1e-16_ohm_m2": 316, "lowest_plasma_frequency_eV": 0.3, "highest_plasma_frequency_eV": 0.75, "resistivity_times_mean_free_path_along_best_axis_1e-16_ohm_m2": 233, "resistivity_times_mean_free_path_along_worst_axis_1e-16_ohm_m2": null}, "structure": {"origin_choice": 2, "cell": {"a": 3.923, "c": 8.569}, "sites": [["La", "2c", 0.25, 0.25, 0.3076], ["Cu", "2a", 0.75, 0.25, 0], ["P", "2c", 0.25, 0.25, 0.8374], ["F", "2b", 0.75, 0.25, 0.5]], "relaxed_in": "r²SCAN", "starting_structure": "a calculated one from the Alexandria database"}, "ground_state": {"method": "r²SCAN", "program": "dft", "energy_above_hull_meV_per_atom": 0, "magnetic_order": "none"}, "notes_on_the_results": {"notes": ["The plasma frequency is 0.75 eV in the ab plane and 0.30 along c, with a root mean square of 0.64. On their own k-mesh, these sums have 0.047 states per eV and atom at the Fermi level.", "The resistivity times λ is 233 × 10⁻¹⁶ Ω m² in the ab plane and 1100 along c, with a harmonic mean of 316. A product of over 999 isn't given as a value, since it is only rough, and the k-mesh's noise can make it far too low.", "In this method it has few carriers, whose number rests on a slight overlap of the bands, so these figures are only rough."]}, "run_times": {"this_property": ["r²SCAN single point with band energies, 2 runs (8 atoms, 384 k-points): 14 s (bands at 72 k-points) and 27 s (bands at 164 k-points) on 4 vCPUs (AMD EPYC).", "r²SCAN single point with band energies, 13 runs (8 atoms, 384 k-points): from 9 s (bands at 385 k-points) to 30 s (bands at 1,001 k-points) on 16 vCPUs (AMD EPYC), summing to 3.8 min.", "BoltzTraP2, band interpolation and Boltzmann transport, 5 runs (8 atoms, 4 bands): from 2 s (72 irreducible k-points) to 38 s (2,400 irreducible k-points) on 4 vCPUs (AMD EPYC), summing to 55 s.", "BoltzTraP2, band interpolation and Boltzmann transport (8 atoms, 4 bands, 6,545 irreducible k-points): 4.7 min on 32 vCPUs (AMD EPYC).", "Together these used 3.6 vCPU-hours."]}}